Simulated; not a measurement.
{"formula": "V2Mn12P7", "space_group": "P-6", "property": "electric field gradients and quadrupole couplings", "method": {"name": "r²SCAN", "program": "dft", "known_error": "In our tests on 74 crystals, none a known magnet or with a U, 83 quadrupole couplings lay typically 10% from the measured ones, but small ones can be far off, and in four salts with nearly degenerate d orbitals Fe's Mössbauer splittings were mostly 1.6 to 3 times too large."}, "notes": ["The gradients are for atoms at rest. Vzz is the tensor's principal value of largest size. A coupling is the size of eQVzz/h, for the isotope's tabulated quadrupole moment Q (Stone, IAEA, INDC(NDS)-0833, 2021). A site's number counts its element's sites in the structure's order.", "The gradients are those of the magnetic state, whose order, uneven filling of the orbitals or slight distortion can give a site a gradient or an asymmetry that the structure's symmetry forbids. Where it makes a site's atoms differ, the largest is given. An NQR line leaves out the hyperfine field of that order, which would split it.", "The remaining notes are on the crystal's structure and ground state.", "r²SCAN can give a metal moments that are too large, or that the real one lacks, and can choose the wrong order.", "r²SCAN's large moments on Mn made several metals' volumes over 5% too large in our tests."], "caution": "Some of these results are doubtful; see the notes after them.", "values": {"sites": {"V1": {"Vzz_1e21_V_per_m2": 0.04}, "V2": {"Vzz_1e21_V_per_m2": -0.12, "asymmetry": 0.0, "Vzz_axis": "along c", "isotope": "51V", "quadrupole_coupling_size_MHz": 0.148, "highest_NQR_line_MHz": 0.032}, "Mn1": {"Vzz_1e21_V_per_m2": -1.88, "asymmetry": 0.49, "isotope": "55Mn", "quadrupole_coupling_size_MHz": 15.0, "highest_NQR_line_MHz": 4.3}, "Mn2": {"Vzz_1e21_V_per_m2": 0.68, "asymmetry": 0.88, "isotope": "55Mn", "quadrupole_coupling_size_MHz": 5.41, "highest_NQR_line_MHz": 1.46}, "Mn3": {"Vzz_1e21_V_per_m2": 4.12, "asymmetry": 0.23, "isotope": "55Mn", "quadrupole_coupling_size_MHz": 32.9, "highest_NQR_line_MHz": 9.76}, "Mn4": {"Vzz_1e21_V_per_m2": -1.75, "asymmetry": 0.12, "isotope": "55Mn", "quadrupole_coupling_size_MHz": 14.0, "highest_NQR_line_MHz": 4.18}, "P1": {"Vzz_1e21_V_per_m2": 3.52, "asymmetry": 0.0}, "P2": {"Vzz_1e21_V_per_m2": -3.79, "asymmetry": 0.31}, "P3": {"Vzz_1e21_V_per_m2": 3.15, "asymmetry": 0.74}}}, "structure": {"cell": {"a": 9.23, "c": 3.568}, "sites": [["V", "1a", 0, 0, 0], ["V", "1d", "1/3", "2/3", 0.5], ["Mn", "3j", 0.0968, 0.382, 0], ["Mn", "3j", 0.382, 0.2215, 0], ["Mn", "3k", 0.0597, 0.7683, 0.5], ["Mn", "3k", 0.5377, 0.1094, 0.5], ["P", "1e", "2/3", "1/3", 0], ["P", "3j", 0.0971, 0.6238, 0], ["P", "3k", 0.2407, 0.046, 0.5]], "relaxed_in": "r²SCAN", "starting_structure": "a guess, made by putting other elements into a known structure and scaling its cell"}, "ground_state": {"method": "r²SCAN", "program": "dft", "energy_above_hull_meV_per_atom": 77, "magnetic_order": "ferrimagnetic"}, "notes_on_the_results": {"notes": ["By Löwdin's projections, V1's d orbitals hold 3.96 electrons, and dxy + dx²−y² − (dxz + dyz)/2 − dz² is −0.03, with z along the axis of Vzz; V2's d orbitals hold 3.94 electrons, and dxy + dx²−y² − (dxz + dyz)/2 − dz² is −0.03, with z along the axis of Vzz. These counts move charge from anions to cations, so they compare only between sites with like neighbours, and to about 0.03 electron. A positive imbalance makes Vzz more positive, but uneven p orbitals, which aren't counted, often outweigh it.", "At Mn1, Mn2, Mn3, Mn4, P1, P2 and P3, a coarser mesh of k-points may change the gradient by up to a quarter, or by 0.04 × 10²¹ V/m² where it is small.", "At V1 the asymmetry comes out as 0.00, with Vzz along c, and 51V's coupling and highest NQR line as 0.045 and 0.01 MHz. Only Vzz is given as a value, and it shows only that the gradient is near zero, since in a metal so small a one may be mostly the k-mesh's noise.", "Where the asymmetry is near 1, Vzz's sign and axis say little."]}, "run_times": {"this_property": ["r²SCAN single point with electric field gradients, 2 runs (21 atoms, spin-polarised): 2.6 min (504 k-points) and 2.8 min (882 k-points) on 16 vCPUs (Intel Xeon).", "r²SCAN single point (21 atoms, 504 k-points, spin-polarised): 4.4 min on 16 vCPUs (Intel Xeon).", "Together these used 2.6 vCPU-hours."]}}